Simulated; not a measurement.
{"formula": "LiGaO2", "space_group": "Pna2_1", "property": "effective masses", "method": {"name": "r²SCAN without spin–orbit coupling or phonons, as the bare bands' conductivity masses, averaged over each edge's carriers at 300 K", "program": "Our DFT code and BoltzTraP2 26.3.1", "known_error": "In our tests against HSE06 with spin–orbit coupling, r²SCAN's mean masses were 8% off for the electrons of 12 semiconductors and 13% off for the holes of nine, which were mostly too light."}, "notes": ["A carrier's mass is the harmonic mean over directions.", "The distance to the next band is the least at one k-point, among the states within 0.1 eV of the edge.", "The remaining notes are on the crystal's structure and ground state.", "The gap in r²SCAN is typically 20 to 30% too narrow, by our tests."], "caution": "The crystal's structure or ground state is in some doubt; see the notes after the results.", "values": {"electron_mass_mₑ": 0.42, "electron_masses_by_direction_mₑ": {"along c": 0.41, "along a": 0.42, "along b": 0.45}, "electron_density_of_states_mass_mₑ": 0.42, "effective_density_of_conduction_states_at_300_K_per_cm3": 6.8e+18, "conduction_bottom_at": "Γ", "distance_to_the_next_conduction_band_eV": 3.13, "hole_mass_mₑ": 1.9, "hole_masses_by_direction_mₑ": {"along c": 0.94, "along b": 3.9, "along a": 4.2}, "hole_density_of_states_mass_mₑ": 2.4, "effective_density_of_valence_states_at_300_K_per_cm3": 9.6e+19, "valence_top_at": "Γ", "distance_to_the_next_valence_band_eV": 0.01}, "structure": {"cell": {"a": 5.395, "b": 6.351, "c": 5.008}, "sites": [["Li", "4a", 0.0821, 0.1244, 0], ["Ga", "4a", 0.0827, 0.6261, -0.0043], ["O", "4a", 0.0699, 0.6133, 0.6259], ["O", "4a", 0.0912, 0.1375, 0.6052]], "relaxed_in": "r²SCAN", "starting_structure": "a measured one from the Crystallography Open Database"}, "ground_state": {"method": "r²SCAN", "program": "our DFT code", "energy_above_hull_meV_per_atom": 0, "magnetic_order": "none"}, "notes_on_the_results": {"notes": ["The remaining notes are on the crystal's structure and ground state.", "Only estimates put some other structures of this formula higher, so one may still be lower. They rest partly on a stored DFT result in ABINIT's r²SCAN, shifted by a fit to the scale of our DFT code's r²SCAN, and partly on a structure that a learned potential relaxed, and DFT didn't."]}, "run_times": {"this_property": ["Our DFT code, r²SCAN single point with band energies, 2 runs (16 atoms, 54 k-points): 12 s (bands at 29 k-points) and 21 s (bands at 63 k-points) on 4 vCPUs (AMD EPYC).", "Our DFT code, r²SCAN single point with band energies, 4 runs (16 atoms, 54 k-points): from 13 s (bands at 158 k-points) to 18 s (bands at 320 k-points) on 16 vCPUs (AMD EPYC), summing to 60 s.", "BoltzTraP2, band interpolation and Boltzmann transport (16 atoms, 5 bands, 385 irreducible k-points): 16 s on 4 vCPUs (Intel Xeon).", "Together these used 19 vCPU-minutes."]}}